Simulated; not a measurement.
{"material": "amorphous SiO₂/largely crystalline HfO₂ with an oxide layer of 50% B and 50% Mo", "family": "dipole layers between amorphous silica and largely crystalline hafnia", "design": {"dopant": "Mo", "codopant": "B", "share": 50}, "added_cations_1e14_per_cm2": {"B": 3.63, "Mo": 3.63}, "method": "Learned potentials made this structure. NEP89 quenched the two films, and PET-MAD relaxed them, and then, with every mass set to 25 u, melted the middle of the stack at 5000 K, held it at 3200 K for 4.5 ps, cooled it to 1400 K in 9 ps and then to 100 K, and relaxed it. r²SCAN at 500 eV (PAW, Γ point, dipole correction) then relaxed it for up to 12 steps, towards 0.12 eV/Å. Atoms tagged 0 stayed where the potentials put them, and those tagged 2 moved as one body. The undoped stacks' and crystalline oxides' values were calculated beforehand in the DFT code, with the same PAW files. A threshold shift is the vacuum step of a blank, which is the same stack with a layer of HfO₂, less this stack's.", "check_against_measurements": "This method missed its check: for six elements, differences between mean shifts were 0.32 V off, where 0.25 was allowed and predicting no change gives 0.44. That supports a large change's direction, and not its size. The other quantities are unchecked. No measured shift was compared for B. No measured shift was compared for Mo.", "limits": "There is no silicon channel, gate metal or fixed charge, and the layer was put at the interface by hand. The potentials have no explicit long-range electrostatics. PET-MAD's energies favour large dipoles more than r²SCAN's do, so it probably exaggerates differences between layers. The slab's free faces can set its gap. The melt's height is fixed by an assumed volume for each oxide, which the added thickness mostly repeats.", "note": "This is one small glass. Its step scatters from glass to glass by 0.6 to 1.2 V, depending on the layer, so only the mean of many is a prediction. A state's shares are as the DFT code divides it among the atoms, and another division would give other shares.", "zero_of_the_shifts": "The blank only adds HfO₂ to HfO₂, which should shift nothing, yet its vacuum step lies 0.26 ± 0.05 V from that of the stack with no layer, for an unknown cause. So the zero of these shifts is unsure by about that much, and those from the blank were mostly more negative than the measured ones. This layer's mean shift is negative from the blank and positive from the stack with no layer, so the calculation doesn't show which way it moves a threshold.", "threshold_shift_of_all_cells_V": {"mean": -0.224, "standard_error": 0.072, "cells": 122, "mean_from_the_stack_with_no_layer": 0.048}, "r2SCAN": {"vacuum_step_hafnia_less_silica_eV": -0.065, "slab_gap_eV": 0.965, "highest_filled_state_shares": {"O": 0.96, "Si": 0.0, "Hf": 0.04, "Mo": 0.0, "B": 0.0}, "lowest_empty_state_shares": {"O": 0.39, "Si": 0.0, "Hf": 0.03, "Mo": 0.58, "B": 0.0}, "threshold_shift_V": -1.358, "largest_force_left_eV_per_angstrom": 0.097, "dopants": {"B": {"effective_coordination_number": 2.87, "oxygen_bond_angstrom": 1.361, "share_of_its_oxygens_on_Si": 0.4, "share_of_its_oxygens_on_Hf": 0.4}, "Mo": {"effective_coordination_number": 4.0, "oxygen_bond_angstrom": 1.794, "share_of_its_oxygens_on_Si": 0.06, "share_of_its_oxygens_on_Hf": 0.71}}, "Si_O_Si_bridges": 45, "oxygens_on_one_Si": 6, "O_O_bonds": 0}, "structure_from_the_learned_potentials": {"cell_angstrom": [10.5, 10.5, 30.0], "elements": "O O Si O O O O O O Si Si O Si Si Si O O O Si O O O Si O O O Si Si O O Si O O O Si O Si O O Si O O O O O Si O Si O Si Si O O Si Si Si O O O O O Si O O O O Si Si O O O O Hf Hf O Hf O O Hf O Hf O O Hf Hf O Hf O Hf O O O O O O Hf O O O O O Hf O Hf O O Hf Hf O O Hf O O O O O O O O O Hf O O O O Hf O O Hf Hf Hf O O Hf O Hf Hf O O O O O Hf O O Mo O O O Mo B O O O Mo B O O O O O O B O B O O Mo O O", "tags": "10000100011111010100010000011110100100011101110110011100100100010010101011121212111122212122221111112211112121212221212212112212111122222222112211111111111111111111111111", "positions_angstrom": [[5.256, 4.608, 10.296], [2.27, 1.735, 8.55], [4.449, 5.534, 6.352], [8.019, 7.15, 5.36], [8.524, 3.012, 6.584], [10.184, 5.322, 10.554], [5.318, 6.712, 5.612], [0.569, 9.319, 8.8], [6.514, 10.289, 7.85], [2.925, 0.742, 9.665], [2.212, 8.062, 12.027], [5.762, 8.713, 9.857], [1.578, 1.92, 11.78], [0.767, 10.349, 13.762], [6.81, 8.898, 8.668], [1.735, 4.317, 13.522], [5.598, 1.404, 5.987], [8.33, 9.037, 9.291], [6.651, 0.181, 6.252], [6.735, 7.722, 7.558], [9.37, 0.597, 8.004], [4.744, 0.711, 13.129], [8.494, 4.187, 7.697], [1.124, 5.967, 8.476], [9.398, 8.479, 7.051], [2.342, 7.92, 7.329], [1.857, 1.486, 6.962], [9.835, 3.734, 10.344], [4.346, 1.044, 10.361], [2.4, 6.788, 13.024], [7.292, 3.163, 12.189], [7.057, 4.287, 8.397], [4.231, 4.939, 12.692], [2.818, 5.676, 6.258], [5.484, 4.293, 8.742], [3.108, 2.479, 12.068], [4.62, 2.615, 6.485], [8.17, 0.663, 5.815], [8.886, 5.684, 7.281], [5.274, 8.391, 11.354], [1.588, 9.244, 12.942], [5.696, 6.866, 11.649], [1.88, 10.378, 6.73], [3.662, 8.542, 11.487], [0.584, 2.908, 10.979], [1.094, 6.037, 10.134], [4.791, 5.529, 7.948], [2.651, 5.243, 12.548], [6.042, 9.328, 12.422], [1.972, 9.331, 7.964], [1.638, 6.504, 7.009], [8.513, 3.21, 11.137], [0.912, 1.339, 13.145], [5.501, 5.287, 11.749], [9.27, 1.555, 6.68], [6.573, 7.714, 5.938], [1.274, 7.543, 10.776], [0.367, 1.914, 6.403], [4.869, 4.063, 5.753], [5.943, 2.457, 11.652], [4.868, 2.918, 8.086], [9.285, 6.987, 6.398], [3.149, 9.836, 8.956], [6.85, 4.706, 12.454], [9.59, 3.572, 8.725], [6.321, 9.27, 5.465], [4.541, 1.676, 11.843], [9.541, 9.507, 8.307], [1.81, 0.63, 10.834], [3.066, 2.214, 6.165], [2.246, 5.187, 10.956], [0.346, 6.641, 6.007], [4.868, 5.138, 20.434], [8.322, 5.2, 20.189], [8.474, 9.942, 19.327], [3.097, 0.826, 23.103], [6.522, 0.862, 21.048], [8.347, 9.918, 22.624], [4.857, 1.354, 19.97], [6.596, 7.512, 24.637], [8.339, 9.564, 15.348], [4.888, 3.685, 16.969], [10.089, 5.757, 20.966], [5.114, 5.752, 17.344], [10.097, 6.073, 23.114], [3.093, 4.699, 24.588], [8.35, 3.409, 24.21], [2.811, 8.702, 20.477], [4.848, 8.66, 24.208], [0.738, 10.407, 18.683], [1.348, 7.19, 22.822], [4.846, 1.944, 22.817], [4.848, 7.192, 22.819], [3.095, 9.95, 24.571], [5.108, 7.215, 18.952], [6.758, 3.099, 17.369], [0.254, 3.877, 15.317], [6.118, 5.432, 15.294], [2.57, 3.417, 15.606], [9.641, 4.813, 18.473], [10.096, 7.512, 24.637], [3.097, 6.073, 23.114], [1.451, 5.005, 17.322], [10.132, 8.542, 18.835], [10.204, 1.197, 20.821], [0.969, 7.144, 19.093], [6.596, 6.076, 23.111], [2.906, 3.382, 17.613], [10.101, 2.259, 24.631], [3.634, 5.154, 18.554], [8.347, 8.663, 24.209], [3.088, 5.927, 20.969], [8.352, 4.668, 22.631], [1.351, 1.943, 22.812], [1.343, 9.915, 22.624], [4.884, 3.255, 20.22], [6.599, 9.955, 24.58], [9.738, 6.463, 16.119], [4.852, 9.916, 22.625], [10.102, 4.702, 24.588], [1.354, 5.45, 20.119], [3.097, 2.256, 24.637], [6.621, 5.931, 20.98], [8.292, 3.267, 20.003], [4.843, 4.666, 22.632], [4.846, 3.409, 24.212], [6.503, 4.877, 18.575], [6.598, 4.702, 24.582], [1.49, 1.515, 19.937], [8.235, 1.326, 20.256], [7.004, 8.721, 18.672], [3.086, 0.96, 20.933], [8.346, 7.192, 22.82], [10.099, 0.824, 23.104], [6.597, 2.262, 24.633], [1.347, 8.659, 24.208], [6.597, 0.826, 23.105], [3.1, 7.51, 24.64], [10.096, 9.953, 24.579], [8.348, 1.943, 22.817], [9.76, 9.89, 13.998], [9.302, 0.94, 16.273], [1.35, 3.408, 24.21], [1.347, 4.664, 22.629], [8.497, 7.38, 19.175], [7.65, 6.154, 15.699], [4.888, 9.284, 14.547], [7.096, 9.423, 16.906], [1.353, 0.06, 15.362], [3.797, 8.61, 19.123], [4.657, 8.321, 15.31], [7.015, 6.915, 17.144], [0.982, 2.055, 17.394], [6.782, 2.057, 15.693], [0.381, 0.472, 16.852], [7.083, 1.604, 14.483], [6.898, 0.193, 14.233], [7.896, 7.66, 14.711], [2.891, 8.969, 17.733], [6.679, 1.643, 18.645], [7.702, 2.372, 13.536], [5.228, 9.803, 19.25], [5.621, 10.157, 13.467], [9.952, 9.095, 16.907], [1.585, 3.84, 14.802], [8.266, 4.408, 16.337], [4.438, 7.348, 16.082], [10.272, 4.925, 16.804], [3.346, 1.639, 18.493], [1.645, 3.488, 19.566]]}, "structure_after_r2SCAN": {"cell_angstrom": [10.5, 10.5, 30.0], "elements": "O O Si O O O O O O Si Si O Si Si Si O O O Si O O O Si O O O Si Si O O Si O O O Si O Si O O Si O O O O O Si O Si O Si Si O O Si Si Si O O O O O Si O O O O Si Si O O O O Hf Hf O Hf O O Hf O Hf O O Hf Hf O Hf O Hf O O O O O O Hf O O O O O Hf O Hf O O Hf Hf O O Hf O O O O O O O O O Hf O O O O Hf O O Hf Hf Hf O O Hf O Hf Hf O O O O O Hf O O Mo O O O Mo B O O O Mo B O O O O O O B O B O O Mo O O", "tags": "10000100011111010100010000011110100100011101110110011100100100010010101011121212111122212122221111112211112121212221212212112212111122222222112211111111111111111111111111", "positions_angstrom": [[5.261, 4.654, 10.285], [2.27, 1.735, 8.55], [4.449, 5.534, 6.352], [8.019, 7.15, 5.36], [8.524, 3.012, 6.584], [10.146, 5.331, 10.549], [5.318, 6.712, 5.612], [0.569, 9.319, 8.8], [6.514, 10.289, 7.85], [2.913, 0.741, 9.659], [2.165, 8.051, 11.988], [5.753, 8.669, 9.842], [1.494, 1.897, 11.734], [0.621, 10.302, 13.662], [6.81, 8.898, 8.668], [1.561, 4.334, 13.381], [5.598, 1.404, 5.987], [8.327, 9.04, 9.289], [6.651, 0.181, 6.252], [6.735, 7.722, 7.558], [9.37, 0.597, 8.004], [4.629, 0.807, 13.092], [8.494, 4.187, 7.697], [1.124, 5.967, 8.476], [9.398, 8.479, 7.051], [2.342, 7.92, 7.329], [1.857, 1.486, 6.962], [9.783, 3.751, 10.336], [4.318, 1.099, 10.347], [2.394, 6.766, 12.957], [7.246, 3.213, 12.163], [7.057, 4.287, 8.397], [4.158, 4.873, 12.648], [2.818, 5.676, 6.258], [5.484, 4.293, 8.742], [2.996, 2.514, 12.01], [4.62, 2.615, 6.485], [8.17, 0.663, 5.815], [8.886, 5.684, 7.281], [5.205, 8.418, 11.335], [1.526, 9.212, 12.909], [5.58, 6.898, 11.724], [1.88, 10.378, 6.73], [3.59, 8.571, 11.425], [0.499, 2.882, 10.946], [1.058, 6.03, 10.115], [4.791, 5.529, 7.948], [2.584, 5.213, 12.485], [5.93, 9.421, 12.36], [1.972, 9.331, 7.964], [1.638, 6.504, 7.009], [8.423, 3.28, 11.071], [0.796, 1.299, 13.063], [5.441, 5.309, 11.76], [9.27, 1.555, 6.68], [6.573, 7.714, 5.938], [1.218, 7.53, 10.751], [0.367, 1.914, 6.403], [4.869, 4.063, 5.753], [5.859, 2.55, 11.665], [4.868, 2.918, 8.086], [9.285, 6.987, 6.398], [3.149, 9.836, 8.956], [6.813, 4.76, 12.463], [9.59, 3.572, 8.725], [6.321, 9.27, 5.465], [4.459, 1.764, 11.819], [9.541, 9.507, 8.307], [1.776, 0.608, 10.8], [3.066, 2.214, 6.165], [2.222, 5.17, 10.885], [0.346, 6.641, 6.007], [4.514, 5.278, 20.021], [7.935, 5.334, 19.739], [8.094, 9.942, 19.052], [2.708, 1.154, 22.666], [6.162, 1.15, 20.648], [7.957, 10.246, 22.187], [4.46, 1.43, 19.586], [6.206, 7.841, 24.2], [8.144, 9.479, 15.104], [4.641, 3.765, 16.677], [9.662, 5.972, 20.563], [4.805, 5.829, 16.961], [9.707, 6.402, 22.677], [2.703, 5.028, 24.15], [7.96, 3.737, 23.773], [2.401, 8.943, 20.156], [4.458, 8.989, 23.771], [0.36, 10.357, 18.505], [0.958, 7.518, 22.384], [4.456, 2.272, 22.38], [4.458, 7.52, 22.382], [2.705, 10.278, 24.134], [4.799, 7.305, 18.582], [6.524, 3.195, 17.27], [-0.057, 3.806, 15.036], [5.792, 5.475, 14.931], [2.224, 3.184, 15.38], [9.551, 4.989, 18.153], [9.706, 7.84, 24.2], [2.707, 6.401, 22.677], [1.278, 5.144, 16.741], [9.794, 8.522, 18.611], [9.776, 1.498, 20.398], [0.711, 7.212, 18.771], [6.206, 6.404, 22.674], [2.697, 3.454, 17.314], [9.711, 2.587, 24.193], [3.319, 5.303, 18.16], [7.957, 8.992, 23.772], [2.75, 6.17, 20.53], [7.962, 4.996, 22.194], [0.961, 2.272, 22.375], [0.953, 10.243, 22.186], [4.544, 3.378, 19.675], [6.21, 10.284, 24.143], [9.488, 6.516, 15.663], [4.463, 10.244, 22.188], [9.712, 5.03, 24.151], [0.974, 5.524, 19.864], [2.707, 2.584, 24.2], [6.265, 6.107, 20.565], [7.844, 3.341, 19.14], [4.453, 4.994, 22.194], [4.457, 3.737, 23.775], [6.169, 5.068, 18.263], [6.208, 5.03, 24.145], [1.075, 1.654, 19.528], [7.835, 1.378, 19.748], [6.615, 8.731, 18.367], [2.686, 1.198, 20.541], [7.956, 7.52, 22.382], [9.709, 1.152, 22.667], [6.207, 2.59, 24.196], [0.958, 8.987, 23.771], [6.207, 1.155, 22.668], [2.71, 7.838, 24.203], [9.707, 10.282, 24.142], [7.959, 2.271, 22.38], [9.614, 9.815, 13.79], [9.021, 0.871, 16.018], [0.96, 3.736, 23.773], [0.958, 4.992, 22.192], [8.118, 7.37, 18.837], [7.346, 6.145, 15.333], [4.758, 9.426, 14.465], [6.823, 9.405, 16.616], [1.145, 0.025, 15.259], [3.397, 8.647, 18.837], [4.401, 8.417, 15.1], [6.729, 6.945, 16.757], [0.521, 2.019, 17.353], [6.618, 2.216, 15.535], [0.071, 0.428, 16.679], [7.007, 1.69, 14.398], [6.782, 0.283, 14.133], [7.61, 7.672, 14.356], [2.555, 9.084, 17.434], [6.264, 1.528, 18.228], [7.723, 2.382, 13.448], [4.844, 9.827, 18.971], [5.512, 10.26, 13.41], [9.669, 9.061, 16.683], [1.288, 3.739, 14.598], [8.002, 4.517, 16.092], [4.06, 7.4, 15.754], [10.066, 5.037, 16.436], [3.003, 1.665, 18.089], [1.396, 3.642, 19.206]]}, "run_times": ["melt and quench of 2 cells with the learned potential PET-MAD, 64 runs (170 atoms): 2,168 to 5,358 s each on 4 vCPUs (AMD EPYC, Intel Xeon).", "r²SCAN relaxation, 128 runs (170 atoms): 112 to 1,341 s each on 16 vCPUs (AMD EPYC, Intel Xeon).", "HSE06 single point, 4 runs (170 atoms): 652 to 922 s each on 16 vCPUs (AMD EPYC, Intel Xeon)."]}